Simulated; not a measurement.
{"formula": "NiMnTeS", "space_group": "R3m", "property": "electric field gradients and quadrupole couplings", "method": {"name": "r²SCAN+rVV10", "program": "our DFT code", "known_error": "In our tests on 74 crystals, none a known magnet or with a U, 83 quadrupole couplings lay typically 10% from the measured ones, but small ones can be far off, and in four salts with nearly degenerate d orbitals Fe's Mössbauer splittings were mostly 1.6 to 3 times too large."}, "notes": ["The gradients are for atoms at rest. Vzz is the tensor's principal value of largest size. A coupling is the size of eQVzz/h, for the isotope's tabulated quadrupole moment Q (Stone, IAEA, INDC(NDS)-0833, 2021).", "Spin–orbit coupling is left out, which can move the gradients at and beside Te. In our tests it moved some heavy elements' by next to nothing, and Bi's in Bi₂Se₃ by over half.", "The gradient at Ni is less sure than the known error says. In our repeats of gradients over 0.3 × 10²¹ V/m² that passed our other checks, our DFT code's and VASP's sizes differed by over a quarter at 17 of 48 sites of Ni and 12 of 44 of Ir, against 4% of all others.", "The gradients are those of the magnetic state, whose order, uneven filling of the orbitals or slight distortion can give a site a gradient or an asymmetry that the structure's symmetry forbids. Where it makes a site's atoms differ, the largest is given. An NQR line leaves out the hyperfine field of that order, which would split it.", "The remaining notes are on the crystal's structure and ground state.", "Without a U, r²SCAN+rVV10 can turn an insulating sulfide or selenide with moments into a metal, as r²SCAN did GaV₄S₈ in our tests, though most such metals had no gap in HSE06 either.", "r²SCAN+rVV10 can give a metal moments that are too large, or that the real one lacks, and can choose the wrong order."], "caution": "Some of these results are doubtful; see the notes after them.", "structure": {"cell": {"a": 3.881, "c": 18.917}, "sites": [["Ni", "3a", 0, 0, 0], ["Mn", "3a", 0, 0, 0.4025], ["Te", "3a", 0, 0, 0.6115], ["S", "3a", 0, 0, 0.117]], "relaxed_in": "r²SCAN+rVV10", "starting_structure": "a calculated one from the Alexandria database"}, "values": {"sites": {"Ni": {"Vzz_1e21_V_per_m2": -1.2, "asymmetry": 0.0, "isotope": "61Ni", "quadrupole_coupling_size_MHz": 4.7, "highest_NQR_line_MHz": 2.35}, "Mn": {"Vzz_1e21_V_per_m2": 3.84, "asymmetry": 0.0, "Vzz_axis": "along c", "isotope": "55Mn", "quadrupole_coupling_size_MHz": 30.6, "highest_NQR_line_MHz": 9.19}, "Te": {"Vzz_1e21_V_per_m2": -4.69, "asymmetry": 0.0}, "S": {"Vzz_1e21_V_per_m2": 2.35, "asymmetry": 0.0, "isotope": "33S", "quadrupole_coupling_size_MHz": 3.94, "highest_NQR_line_MHz": 1.97}}}, "ground_state": {"method": "r²SCAN+rVV10", "program": "our DFT code", "energy_above_hull_meV_per_atom": 126, "magnetic_order": "antiferromagnetic"}, "notes_on_the_results": {"notes": ["By Löwdin's projections, Mn's d orbitals hold 5.44 electrons, and dxy + dx²−y² − (dxz + dyz)/2 − dz² is +0.02, with z along the axis of Vzz. These counts move charge from anions to cations, so they compare only between sites with like neighbours, and to about 0.03 electron. A positive imbalance makes Vzz more positive, but uneven p orbitals, which aren't counted, often outweigh it.", "At Ni, Te and S, a coarser mesh of k-points may change the gradient by up to a quarter, or by 0.04 × 10²¹ V/m² where it is small."]}, "run_times": {"this_property": ["Our DFT code, r²SCAN+rVV10 single point with electric field gradients, 2 runs (8 atoms, spin-polarised): 40 s (1,352 k-points) and 64 s (2,646 k-points) on 16 vCPUs (AMD EPYC).", "Our DFT code, r²SCAN+rVV10 single point (8 atoms, 1,568 k-points, spin-polarised): 46 s on 16 vCPUs (AMD EPYC).", "Together these used 40 vCPU-minutes."]}}